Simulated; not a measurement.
{"formula": "HfRh2Zn", "space_group": "Fm-3m", "property": "relaxed structure and formation energy", "method": {"name": "r²SCAN", "program": "dft", "known_error": "On alloys and other crystals with few anions or none in our tests, it missed measured formation enthalpies by 0.05 eV per atom and volumes by 1.5% on average. Its competing phases and elements may have used any of our builds. Put on one zero, their energies agreed within 0.13 meV per atom in nine of ten, but about one magnetic run in fifty ended in another state."}, "notes": ["A learned potential took the relaxation's first steps, and DFT finished it. No distortion of lower symmetry was looked for, except any that an order of spins or orbitals brings, so the crystal may be unstable against one.", "The values with spin–orbit coupling rest on a further run, with no atom moved. All the others leave it out.", "The hull is built from a list of measured and predicted phases of these elements, in the same method. Most of those were relaxed by a learned potential and then loosely by DFT, which in a few left the potential's cell as it was.", "In our tests the cohesive energies of 22 transition metals missed by 0.4 eV per atom on average, and a compound carries its elements' errors in proportion.", "The states at the Fermi level are averaged over about 0.1 eV.", "The formation energy is relative to hcp Hf, fcc Rh and hcp Zn.", "Our list of phases has no other structure of this formula, so none was compared.", "The relaxed crystal is itself among the listed phases, one from the Materials Project."], "values": {"formation_energy_eV_per_atom": -0.9, "energy_above_hull_meV_per_atom": 0, "cohesive_energy_eV_per_atom": 5.58, "band_gap_eV": 0.0, "states_at_fermi_level_per_eV_per_atom": 0.15, "unenhanced_sommerfeld_coefficient_mJ_per_K2_per_mol_of_atoms": 0.35, "density_g_per_cm3": 12.37, "volume_Å3_per_atom": 15.09, "magnetic_order": "none", "formation_energy_with_spin_orbit_eV_per_atom": -0.904, "band_gap_with_spin_orbit_eV": 0.0, "states_at_fermi_level_with_spin_orbit_per_eV_per_atom": 0.14, "dimensions_of_bonding": 3, "is_polar": false, "nearest_neighbours_Å": {"Hf–Rh": 2.7, "Rh–Zn": 2.7}, "neighbours": {"Hf": "8 Rh at 2.70 Å and 6 Zn at 3.11 Å", "Rh": "4 Hf at 2.70 Å, 4 Zn at 2.70 Å and 6 Rh at 3.11 Å", "Zn": "8 Rh at 2.70 Å and 6 Hf at 3.11 Å"}, "lowest_mixture_of_other_formulas": [{"formula": "HfRh3Zn2", "space_group": "P-3m1", "share_of_atoms": 0.75, "formation_energy_eV_per_atom": -0.768, "structure_is_from": "Alexandria"}, {"formula": "HfRh", "space_group": "Cmcm", "share_of_atoms": 0.25, "formation_energy_eV_per_atom": -0.946, "structure_is_by_analogy": true}], "energy_above_that_mixture_meV_per_atom": -88}, "structure": {"cell": {"a": 6.227}, "sites": [["Hf", "4a", 0, 0, 0], ["Rh", "8c", 0.25, 0.25, 0.25], ["Zn", "4b", 0.5, 0.5, 0.5]], "relaxed_in": "r²SCAN", "before_relaxation": {"source": "a calculated one from the Open Quantum Materials Database", "space_group": "Fm-3m", "cell": {"a": 6.275}, "sites": [["Hf", "4a", 0, 0, 0], ["Rh", "8c", 0.25, 0.25, 0.25], ["Zn", "4b", 0.5, 0.5, 0.5]]}}, "notes_on_the_results": {"notes": ["No lower state came from starting with parallel spins.", "Its electrons could fill whole bands, but these overlap the next by at least 1.02 eV."]}, "run_times": {"relaxation_and_ground_state": ["The learned potential PET-MAD, first guess at the structure, which DFT may not use (4 atoms): 13 s on 4 vCPUs (AMD EPYC).", "r²SCAN single point, 4 runs (4 atoms): from 5 s (8×8×8 k-mesh, light settings) to 7 s (8×8×8 k-mesh, spin-polarised, light settings) on 4 vCPUs (AMD EPYC), summing to 23 s.", "r²SCAN relaxation, 2 runs (4 atoms, 4 steps): 7 s (9×9×9 k-mesh) and 15 s (15×15×15 k-mesh) on 4 vCPUs (AMD EPYC).", "r²SCAN single point with band energies (4 atoms, 9×9×9 k-mesh, bands at 132 k-points): 6 s on 4 vCPUs (AMD EPYC).", "r²SCAN single point with density of states (4 atoms, 13×13×13 k-mesh): 9 s on 4 vCPUs (AMD EPYC).", "r²SCAN+SOC single point with density of states (4 atoms, 13×13×13 k-mesh): 11 s on 16 vCPUs (AMD EPYC).", "Together these used 7.8 vCPU-minutes."]}}